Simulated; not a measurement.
{"formula": "La2O2(SO4)", "space_group": "C2/c", "property": "point defect", "of": {"defect": "interstitial H"}, "method": {"name": "HSE06 supercell at one k-point, with the atoms held where r²SCAN left them after a search in PBEsol, and corrected for its size", "program": "VASP 6.6.1, with our DFT code for the band gap and the permittivities, and pydefect 0.10.1 for the correction", "known_error": "Hydrogen's levels were 0.09 eV from measured ones on average in eight semiconductors, though in wide gaps it came out deep where a shallow state is also seen."}, "notes": ["Charges from +1 to −1 were calculated, in a supercell of 72 atoms whose images lie 9.6 Å apart. There, at one mean-value k-point, away from Γ, VASP relaxed eleven defect structures with PBEsol, and then, with r²SCAN, the best at each charge that the defect held. A relaxation stops, often at its first step in the second functional, once it is predicted to gain under 4 meV more in the first or 8 meV in the second, and that gain is counted. One that runs out of steps may have up to 50 meV left. The size correction (after Kumagai and Oba) uses a static permittivity of 10.3 to 17.3 by axis.", "Only its likeliest places were calculated, so a lower one may have been missed. Only the nearest neighbours are listed, so longer bonds may be left out.", "The remaining notes are on the crystal's structure and ground state.", "The gap in r²SCAN is typically 20 to 30% too narrow, by our tests."], "caution": "Some of these results are doubtful; see the notes after them.", "structure": {"cell": {"a": 14.409, "b": 4.288, "c": 8.389, "beta": 107.05}, "sites": [["La", "8f", 0.1673, 0.0057, 0.0836], ["S", "4e", 0, 0.442, 0.25], ["O", "8f", 0.001, 0.2387, 0.3941], ["O", "8f", 0.0888, 0.3657, 0.7931], ["O", "8f", 0.2473, 0.4869, 0.6236]], "relaxed_in": "r²SCAN", "starting_structure": "a calculated one from the Materials Project"}, "values": {"host_band_gap_eV": 6.79, "stable_charges": [1, -1], "transition_levels": [{"charges": "+1/-1", "above_valence_band_eV": 4.48, "below_conduction_band_eV": 2.31}]}, "ground_state": {"method": "r²SCAN", "program": "our DFT code", "energy_above_hull_meV_per_atom": 0, "magnetic_order": "none"}, "notes_on_the_results": {"notes": ["VASP then ran HSE06 on three of the defect's structures and on the perfect cell, with the atoms held. Those are the states that were stable in r²SCAN or might become so, and the hybrid hasn't tested any other charge. The valence-band top is the perfect cell's highest level, moved by r²SCAN's step from its k-point to the true top, and the gap of 6.8 eV is HSE06's by our DFT code.", "As the Fermi level rises through the gap, the defect's charge goes from +1 to −1. (+1/−1) lies 4.48 eV above the valence-band top and 2.31 eV below the conduction-band bottom. It takes more than one electron at once (negative U), and there the charge 0 lies 1.37 eV higher.", "Counting from the valence-band top, the study from r²SCAN's energies, in the same gap, has (+1/−1) at 4.32 eV.", "At a charge of +1, it has 1 O at 1.00 Å. At a charge of −1, it has 1 S at 1.36 Å, and one O atom has moved 0.7 Å away from it.", "Much of the conduction-band bottom lies on La, whose 4f levels r²SCAN misplaces, so the defect's levels are less sure than usual.", "HSE06 often makes so wide a gap too narrow, by a few tenths of an eV or, in the widest, by over 2 eV, so levels may lie further from one edge or both than is given, and one just inside the true gap may be missed."]}, "run_times": {"this_property": ["Our DFT code, r²SCAN single point (18 atoms, 36 k-points): 9 s on 4 vCPUs (AMD EPYC).", "Our DFT code, HSE06 single point with band energies (18 atoms, 30 k-points, bands at 3 k-points): 90 s on 16 vCPUs (AMD EPYC).", "Our DFT code, r²SCAN single point with band energies (18 atoms, 80 k-points, bands at 4 k-points): 16 s on 4 vCPUs (AMD EPYC).", "Our DFT code, r²SCAN DFPT Γ-point phonons, permittivity and Born charges with their ground state (18 atoms, 36 k-points, further k-points of its own for the field's response): 34 s on 16 vCPUs (AMD EPYC).", "pydefect, finite-size charge corrections, 13 runs: 2 to 3 s each on 4 vCPUs (AMD EPYC), summing to 37 s.", "Its runs, timed or not, include those on the perfect crystal, and the semilocal search for the defect's structures."]}}